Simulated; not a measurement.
{"formula": "InGaAs2", "space_group": "R3m", "property": "Seebeck coefficient against doping and temperature", "of": {"carriers": "holes"}, "method": {"name": "Boltzmann equation at a constant relaxation time, on HSE06's bands with spin–orbit coupling, as our own script fitted them to its levels and r²SCAN's", "program": "The DFT code and BoltzTraP2 26.3.1", "known_error": "In our tests on five undoped semimetals at 300 K, it had the wrong sign in two, and missed the measured coefficients by 8 to 79 μV/K, while it gave another, Fe₂VAl, a false gap of about 1 eV. In later tests with the DFT code on ScAs and WSi₂, whose bands overlap by over 1 eV, it had the right signs, and missed their small coefficients by up to 7 μV/K. In our tests on 16 doped crystals with gaps under 1 eV in r²SCAN, it missed 66 measured coefficients by 20 μV/K in the median, and nine in ten by under 70."}, "notes": ["BoltzTraP2 interpolated the bands from 190 k-points that symmetry leaves distinct, and misses further points near the edges by about 2 meV.", "Each mass is that of one parabolic band with as many holes and the same conductivity or Seebeck coefficient. Those are of the holes alone, and count the undoped crystal's own among them.", "The values without an axis are for grains of all orientations side by side.", "While one sign of carrier conducts, the coefficient depends on how the relaxation time changes with energy, and not on its length. The second set of values has scattering in proportion to the density of states, which in doped crystals missed measurements by more, nearly always falling short, and sometimes had the wrong sign.", "Doping only moves the Fermi level in the static crystal's bands, which is crude at 10²¹ per cm³. Phonon drag and polarons are left out, and whether the crystal can be so doped or so heated isn't calculated."], "caution": "Some of these results are doubtful; see the notes after them.", "structure": {"cell": {"a": 4.147, "c": 20.384}, "sites": [["In", "3a", 0, 0, 0], ["Ga", "3a", 0, 0, 0.4995], ["As", "3a", 0, 0, 0.1291], ["As", "3a", 0, 0, 0.619]], "relaxed_in": "r²SCAN+rVV10", "starting_structure": "a calculated one from the Alexandria database"}, "values": {"net_doping_per_cm3": [1e+18, 1e+19, 1e+20, 1e+21], "seebeck_coefficient_microvolt_per_K": {"300 K": [347, 187, 93, 36], "600 K": [440, 319, 166, 68], "900 K": [-31, 366, 225, 96]}, "seebeck_coefficient_with_scattering_by_density_of_states_microvolt_per_K": {"300 K": [228, 72, 40, 15], "600 K": [-173, 171, 76, 29], "900 K": [-247, -129, 106, 44]}, "seebeck_coefficient_by_axis_microvolt_per_K": {"a": {"300 K": [341, 181, 90, 34], "600 K": [442, 313, 162, 65], "900 K": [-18, 363, 219, 92]}, "c": {"300 K": [405, 230, 105, 41], "600 K": [434, 355, 186, 78], "900 K": [-78, 384, 248, 108]}}, "conductivity_over_relaxation_time_1e18_per_ohm_m_s": {"300 K": [0.097, 0.8, 5.9, 49], "600 K": [0.072, 0.65, 5.7, 48], "900 K": [0.24, 0.61, 5.5, 47]}, "conductivity_over_relaxation_time_by_axis_1e18_per_ohm_m_s": {"a": {"300 K": [0.13, 1.0, 7.3, 56], "600 K": [0.091, 0.82, 7.0, 55], "900 K": [0.28, 0.74, 6.6, 54]}, "c": {"300 K": [0.029, 0.29, 3.1, 34], "600 K": [0.034, 0.3, 3.1, 34], "900 K": [0.16, 0.33, 3.2, 33]}}, "undoped_seebeck_coefficient_microvolt_per_K": {"300 K": -468, "600 K": -256, "900 K": -172}, "undoped_seebeck_coefficient_with_scattering_by_density_of_states_microvolt_per_K": {"300 K": -648, "600 K": -318, "900 K": -207}, "undoped_seebeck_coefficient_by_axis_microvolt_per_K": {"a": {"300 K": -422, "600 K": -241, "900 K": -166}, "c": {"300 K": -615, "600 K": -302, "900 K": -189}}, "undoped_conductivity_over_relaxation_time_1e18_per_ohm_m_s": {"300 K": 0.0004, "600 K": 0.052, "900 K": 0.33}, "undoped_conductivity_over_relaxation_time_by_axis_1e18_per_ohm_m_s": {"a": {"300 K": 0.00046, "600 K": 0.058, "900 K": 0.37}, "c": {"300 K": 0.00029, "600 K": 0.038, "900 K": 0.23}}, "undoped_carriers_of_each_sign_per_cm3": {"300 K": 580000000000000.0, "600 K": 9.5e+16, "900 K": 7.4e+17}, "fermi_level_below_the_valence_band_top_eV": {"300 K": [-0.03, 0.04, 0.15, 0.43], "600 K": [-0.15, -0.03, 0.12, 0.42], "900 K": [-0.28, -0.12, 0.08, 0.41]}, "conductivity_mass_in_electron_masses": {"300 K": [0.29, 0.35, 0.48, 0.58], "600 K": [0.42, 0.43, 0.49, 0.59], "900 K": [0.48, 0.49, 0.52, 0.6]}, "seebeck_mass_in_electron_masses": {"300 K": [0.32, 0.4, 0.71, 1.2], "600 K": [0.56, 0.6, 0.77, 1.2], "900 K": [0.74, 0.76, 0.85, 1.1]}, "highest_power_factor_over_relaxation_time_1e10_W_per_m_K2_s": {"300 K": 6.3, "600 K": 22, "900 K": 44}, "doping_at_that_power_factor_per_cm3": {"300 K": 1e+21, "600 K": 9e+20, "900 K": 9e+20}, "seebeck_coefficient_at_that_power_factor_microvolt_per_K": {"300 K": 37, "600 K": 73, "900 K": 101}, "with_a_coefficient_of_at_least_100_microvolt_per_K": {"highest_power_factor_over_relaxation_time_1e10_W_per_m_K2_s": {"300 K": 4.9, "600 K": 20}, "doping_at_that_power_factor_per_cm3": {"300 K": 8e+19, "600 K": 4e+20}, "seebeck_coefficient_at_that_power_factor_microvolt_per_K": {"300 K": 100, "600 K": 101}}, "gap_of_these_bands_eV": 0.38}, "ground_state": {"method": "r²SCAN+rVV10", "program": "dft", "energy_above_hull_meV_per_atom": 34, "magnetic_order": "none"}, "notes_on_the_results": {"notes": ["The bands are r²SCAN's, corrected by a fit to HSE06's own levels at 58 k-points. Near the edges the fit misses a point that is left out of it by about 2 meV, on average.", "The bands have a gap of 0.38 eV, against a gap of 0.08 eV in r²SCAN with spin–orbit coupling.", "Within 0.3 eV of their top, the valence bands have maxima at Γ (one valley) and at Γ (one valley, 0.12 eV lower).", "The undoped crystal's own electrons and holes change the coefficient by 10 μV/K or more up to 10¹⁸ per cm³ at 600 K and up to 10¹⁹ at 900 K, and the second set's often at heavier doping and lower temperature too. Those values, of which some even have their sign reversed, hang on the gap, and on giving electrons and holes the same relaxation time.", "The undoped values hang on the gap, and the coefficient above all on the assumption that electrons and holes have the same relaxation time. At 300 and 600 K they hold only for a perfect crystal, since a real one's defects can outnumber so few carriers.", "The highest power factor is sought among the dopings of 10¹⁷ to 10²¹ per cm³ that give the coefficient the carriers' own sign, and leave the Fermi level within 0.5 eV of the gap. At 300 and 600 K its coefficient is under 100 μV/K in size, so the carriers' own conduction of heat would leave a poor thermoelectric.", "The remaining notes are on the crystal's structure and ground state.", "Another structure of this formula, one from Alexandria in space group I-42d, lies 25 meV per atom below the crystal.", "In r²SCAN+rVV10, a gap as narrow as this crystal's is often half the real one, or less."]}, "run_times": {"this_property": ["r²SCAN single point, 2 runs (4 atoms): 4 s (108 k-points) and 6 s (392 k-points) on 4 vCPUs (AMD EPYC).", "r²SCAN single point with band energies, 4 runs (4 atoms, 256 k-points): from 5 s (bands at 12 k-points) to 13 s (bands at 150 k-points) on 4 vCPUs (AMD EPYC), summing to 31 s.", "r²SCAN+SOC single point with band energies, 4 runs (4 atoms, 196 k-points): from 13 s (bands at 6 k-points) to 23 s (bands at 48 k-points) on 4 vCPUs (AMD EPYC), summing to 70 s.", "r²SCAN+SOC single point with band energies, 2 runs (4 atoms, 196 k-points): 12 s (bands at 68 k-points) and 12 s (bands at 85 k-points) on 16 vCPUs (AMD EPYC).", "Gaussian-process model of a hybrid's correction to the bands, 3 runs: 1 to 2 s each on 4 vCPUs (AMD EPYC), summing to 4 s.", "HSE06+SOC single point with band energies, 2 runs (4 atoms, 64 k-points, light settings): 68 s (bands at 20 k-points) and 73 s (bands at 28 k-points) on 16 vCPUs (AMD EPYC).", "BoltzTraP2, band interpolation and Boltzmann transport (4 atoms, 8 bands, 190 irreducible k-points): 16 s on 4 vCPUs (AMD EPYC).", "BoltzTraP2, band interpolation and search for valleys (4 atoms, 8 bands, 190 irreducible k-points): 17 s on 4 vCPUs (AMD EPYC).", "Together these used 54 vCPU-minutes."]}}